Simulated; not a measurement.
{"formula": "Ag3PO4", "space_group": "P-43n", "property": "dielectric response", "method": {"name": "r²SCAN perturbation theory, at 0 K", "program": "dft", "known_error": "In our tests against measurements, in r²SCAN, electronic permittivities under 5, in transition metals' compounds, were typically 10% off (4 crystals)."}, "notes": ["In our tests on crystals that have gaps under 1.5 eV and no Pb or Bi, the electronic permittivity was up to 40% off.", "The indices and the reflectance, at normal incidence, hold well below the gap and above the vibrations, and the polarisability is by Clausius and Mossotti's relation.", "Tensors have x along a and y in the plane of a and b, and a Born tensor is that of the atom at its site's listed position, with a row for each direction of the field.", "The listed frequencies are harmonic, at Γ and transverse, with each degenerate set given once, and a negative one is imaginary. Stability away from Γ wasn't calculated.", "The remaining notes are on the crystal's structure and ground state.", "A real form can lie above another if it is made at high pressure or temperature. DFT can also misrank two forms, as r²SCAN puts rutile above anatase, and hcp Co above bcc.", "r²SCAN puts Cu's and Ag's filled d levels too high, so such a compound's gap is typically 0.8 to 1.5 eV too narrow, and can close."], "caution": "The crystal's structure or ground state is in some doubt; see the notes after the results.", "structure": {"cell": {"a": 6.019}, "sites": [["Ag", "6c", 0.25, 0.5, 0], ["P", "2a", 0, 0, 0], ["O", "8e", 0.1488, 0.1488, 0.1488]], "relaxed_in": "r²SCAN", "starting_structure": "a measured one from the Crystallography Open Database"}, "values": {"static_permittivity": null, "electronic_permittivity": 4.1, "ionic_permittivity": null, "refractive_index": 2.03, "principal_refractive_indices": [2.026, 2.026, 2.026], "birefringence": 0.0, "reflectance_below_the_gap": 0.115, "electronic_polarisability_Å3_per_formula_unit": 13.2, "static_permittivity_tensor": null, "electronic_permittivity_tensor": [[4.1, 0, 0], [0, 4.1, 0], [0, 0, 4.1]], "born_charges_e": [{"site": "Ag", "mean": 1.35, "tensor": [[0.88, 0, 0], [0, 1.59, -0.06], [0, 0.06, 1.59]]}, {"site": "P", "mean": 3.47}, {"site": "O", "mean": -1.88, "tensor": [[-1.88, -0.41, -0.38], [-0.38, -1.88, -0.41], [-0.41, -0.38, -1.88]]}], "infrared_active_frequencies_cm-1": [-30, 81, 129, 196, 535, 950], "permittivity_that_each_adds": null, "other_optical_frequencies_cm-1": [43, 69, 87, 88, 221, 252, 398, 449, 538, 899, 906, 980], "highest_polar_longitudinal_frequency_cm-1": 1007}, "measured": ["The measured refractive index is 1.975, on a powder (Swanson et al., NBS Circular 539, 1955).", "An index that is measured with visible or near-infrared light lies above its long-wavelength limit, and the more so the nearer the light is to the gap.", "Measured: refractive index 1.975 (cubic H2_1, at 589 nm)."], "ground_state": {"method": "r²SCAN", "program": "dft", "energy_above_hull_meV_per_atom": 12, "magnetic_order": "none"}, "notes_on_the_results": {"notes": ["The static permittivity is too unsure to count as a result. A vibration at Γ is imaginary, at 30i cm⁻¹, so in r²SCAN the crystal would distort, unless zero-point motion or heat holds it. The ions' response holds only at a minimum. Moving the atoms along the vibration at 30i cm⁻¹ would lower the space group to R3c or Ccc2, or further, depending on how its components are combined. From the electrons and the real vibrations alone, the static permittivity would be 8.58.", "The lowest optical vibration's kinetic energy is 85% Ag and 12% O, and the highest one's 57% O and 43% P.", "The remaining notes are on the crystal's structure and ground state.", "The crystal lies 12 meV per atom above another structure of this formula, one built by analogy with a form of Ag₃VO₄, in space group C2/c."]}, "run_times": {"this_property": ["r²SCAN DFPT Γ-point phonons, permittivity and Born charges with their ground state (16 atoms, 256 k-points, 256-point k-mesh for the field's response in a reduced basis): 8.2 min on 16 vCPUs (AMD EPYC)."]}}